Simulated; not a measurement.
{"formula": "NaTlPuBr6", "space_group": "P-31c", "property": "relaxed structure and formation energy", "method": {"name": "r²SCAN+U (U = 1 eV on Pu)", "program": "dft", "known_error": "On 18 oxides and halides of Np and Pu in our tests, each left out of the fit of its elements' energies, it missed measured formation enthalpies by 0.04 eV per atom on average, but, partly against estimated enthalpies, it put some halides 0.05 to 0.27 too low."}, "notes": ["A learned potential took the relaxation's first steps, and DFT finished it. No distortion of lower symmetry was looked for, except any that an order of spins or orbitals brings, so the crystal may be unstable against one.", "The values with spin–orbit coupling rest on a further run, with no atom moved and the spins started along c. All the others leave it out.", "The hull is built from a list of measured and predicted phases of these elements, in the same method. Most of those were relaxed by a learned potential and then loosely by DFT, which in a few left the potential's cell as it was.", "The energies of the metals with a U, and of O₂, F₂ and Cl₂, each have a shift that is fitted to measured formation enthalpies.", "The density takes Pu's mass number as 244.", "The formation energy is relative to bcc Na, hcp Tl, Pu's fitted energy and solid Br₂.", "Our list of phases has no other structure of this formula, so none was compared.", "The moments on plutonium are the spins alone, without the orbital moment, which opposes the spin and is usually as large or larger. The real moments on plutonium, and their order, may be quite different, or they may vanish. With five 5f electrons plutonium's real moment is about 1 μB at most, and with six it is zero, so a larger spin here doesn't mean a larger real moment.", "Plutonium has no stable isotope, so this crystal is radioactive.", "The formation energy isn't corrected for spin–orbit coupling.", "In our tests on NpO₂ and PuO₂, the gap in r²SCAN+U was 0.9 to 1.4 eV too narrow (against the measured gaps in McCleskey et al., J. Appl. Phys. 113, 013515, 2013).", "r²SCAN+U can choose the wrong magnetic order, or give one to a crystal that really has none."], "caution": "Some of these results are doubtful; see the notes after them.", "values": {"formation_energy_eV_per_atom": -1.514, "energy_above_hull_meV_per_atom": 21, "band_gap_eV": 0.72, "gap_is_direct": false, "least_direct_gap_eV": 0.75, "density_g_per_cm3": 4.71, "volume_Å3_per_atom": 37.28, "magnetic_order": "ferromagnetic", "kind_of_order_is_decided_in_this_method": false, "net_moment_μB_per_formula_unit": 4.0, "band_gap_with_spin_orbit_eV": 0.89, "dimensions_of_bonding": 3, "is_polar": false, "nearest_neighbours_Å": {"Pu–Br": 2.77, "Na–Br": 2.97, "Tl–Br": 3.31}, "neighbours": {"Na": "6 Br at 2.97 Å [NaBr₆ octahedron, angles 81 to 96°]", "Tl": "6 Br at 3.31 Å [TlBr₆ octahedron]", "Pu": "6 Br at 2.77 Å [PuBr₆ octahedron, angles 88 to 96°]", "Br": "1 Pu at 2.77 Å, 1 Na at 2.97 Å and 1 Tl at 3.31 Å"}, "lowest_mixture_of_other_formulas": [{"formula": "PuBr3", "space_group": "C2/m", "share_of_atoms": 0.333, "formation_energy_eV_per_atom": -1.983, "structure_is_from": "the Materials Project"}, {"formula": "Tl2PuBr5", "space_group": "Pnma", "share_of_atoms": 0.222, "formation_energy_eV_per_atom": -1.531, "structure_is_from": "Alexandria"}, {"formula": "NaBr", "space_group": "Fm-3m", "share_of_atoms": 0.222, "formation_energy_eV_per_atom": -1.807, "structure_is_from": "the Materials Project"}, {"formula": "TlBr3", "space_group": "C2/m", "share_of_atoms": 0.222, "formation_energy_eV_per_atom": -0.594, "structure_is_by_analogy": true}], "energy_above_that_mixture_meV_per_atom": 21}, "structure": {"cell": {"a": 7.378, "c": 14.237}, "sites": [["Na", "2c", "1/3", "2/3", 0.25], ["Tl", "2b", 0, 0, 0], ["Pu", "2d", "2/3", "1/3", 0.25], ["Br", "12i", 0.0207, 0.3761, 0.6343]], "relaxed_in": "r²SCAN+U (U = 1 eV on Pu)", "before_relaxation": {"source": "a calculated one from the Alexandria database", "space_group": "P-31c", "cell": {"a": 7.531, "c": 14.081}, "sites": [["Na", "2c", "1/3", "2/3", 0.25], ["Tl", "2b", 0, 0, 0], ["Pu", "2d", "2/3", "1/3", 0.25], ["Br", "12i", 0.024, 0.3751, 0.6361]]}}, "notes_on_the_results": {"notes": ["Through its 6 Br, Na shares edges with 3 Pu, and corners with 6 Tl. Through its 6 Br, Tl shares corners with 6 Na and 6 Pu. Through its 6 Br, Pu shares edges with 3 Na, and corners with 6 Tl.", "The magnetic order is undecided, since the lowest states are too close to rank with confidence. The spins lie 7.4 Å or more apart and hardly couple, so they would be paramagnetic at all but the lowest temperatures.", "The gap depends on the order: in r²SCAN+U and on the same k-points, another state, with opposed spins and no net moment, has a gap that is 0.07 eV wider.", "Occupations of the f shells' natural orbitals, out of 1 for each spin, with U = 1 eV on Pu: Pu, majority 0.99 × 4, 0.22 × 2, 0.12 and minority 0.11 × 2, 0.09, 0.03 × 3, 0.00. These 5f orbitals are found without spin–orbit coupling, which would mix them, so the real states are combinations of them.", "The electrons with a U may settle in several states, and this is the lowest that a search found in this cell.", "The band gap is indirect, from Γ to M. Both edges of the gap belong to the majority spin. The least direct gap within one spin lies at Γ.", "Spin–orbit coupling changes the gap by at most a third, and on average narrows the direct gaps by under a third of the least one, so the bands are taken not to be inverted by it."]}, "run_times": {"relaxation_and_ground_state": ["The learned potential PET-OMat, first guess at the structure, which DFT may not use (18 atoms): 7 s on 4 vCPUs (Intel Xeon).", "r²SCAN+U single point, 6 runs (18 atoms, spin-polarised): from 48 s (12 k-points, light settings) to 2.6 min (18 k-points) on 4 vCPUs, summing to 8.2 min.", "r²SCAN+U single point, 5 runs (spin-polarised): from 16 s (36 atoms, 16 k-points, light settings) to 70 s (18 atoms, 96 k-points) on 16 vCPUs, summing to 2.9 min.", "r²SCAN+U search for the lowest filling of the orbitals, 2 runs (18 atoms, spin-polarised, light settings): 34 s (4 k-points) and 59 s (2×2×2 k-mesh) on 4 vCPUs (Intel Xeon).", "r²SCAN+U relaxation, 3 runs (18 atoms, spin-polarised): from 35 s (75 k-points, 2 steps) to 2.6 min (48 k-points, 9 steps) on 16 vCPUs, summing to 4.2 min.", "r²SCAN+U single point with band energies, 3 runs (18 atoms, spin-polarised): from 33 s (75 k-points, bands at 9 k-points) to 58 s (75 k-points, bands at 36 k-points) on 16 vCPUs, summing to 2.2 min.", "r²SCAN+U+SOC single point with band energies, 2 runs (18 atoms, 32 k-points): 4.4 min (bands at 11 k-points) and 7.4 min (with a search for the band edges over many further k-points) on 16 vCPUs.", "Together these used 6.3 vCPU-hours."]}}